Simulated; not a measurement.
{"formula": "SiO2", "space_group": "P2/c", "property": "band gap", "method": {"name": "HSE06, without phonons or spin–orbit coupling, but for the values that name the coupling", "program": "dft"}, "notes": ["Coordinates of k are in the reciprocal axes of the conventional cell."], "caution": "The crystal's structure or ground state is in some doubt; see the notes after the results.", "values": {"band_gap_eV": 7.5, "gap_type": "indirect", "valence_top_at": "zone-boundary point k = (0.5, 0, 0)", "conduction_bottom_at": "Γ", "least_direct_gap_eV": 7.54, "least_direct_gap_at": "Γ", "band_gap_with_spin_orbit_eV": 7.5}, "measured": ["Measured on SiO2 (quartz, P3121): band gap 9.0 eV (approximate).", "Measured on SiO2 (phase not stated): band gap 9.1 eV (298 K).", "Measured on SiO2 (α-quartz, P3121): band gap 8.9 eV.", "Measured on SiO2 (P42/mnm): optical gap 8.75 eV (single crystal, 290 K, optical absorption threshold)."], "structure": {"cell": {"a": 7.399, "b": 8.769, "c": 17.289, "beta": 114.19}, "sites": [["Si", "2e", 0, 0.4953, 0.25], ["Si", "4g", 0.0656, 0.1747, 0.0089], ["Si", "4g", 0.2715, 0.3449, 0.92], ["Si", "4g", 0.2898, 0.3501, 0.1793], ["Si", "4g", 0.31, 0.3973, 0.5561], ["O", "2a", 0, 0, 0], ["O", "2f", 0.5, 0.2911, 0.25], ["O", "4g", 0.1281, 0.3908, 0.8251], ["O", "4g", 0.1286, 0.2807, 0.5291], ["O", "4g", 0.1397, 0.385, 0.2234], ["O", "4g", 0.1926, 0.1981, 0.9528], ["O", "4g", 0.1968, 0.2205, 0.107], ["O", "4g", 0.2762, 0.4886, 0.9788], ["O", "4g", 0.3259, 0.4934, 0.6381], ["O", "4g", 0.4875, 0.3049, 0.9235]], "relaxed_in": "r²SCAN", "starting_structure": "a calculated one from the Materials Project"}, "ground_state": {"method": "r²SCAN", "program": "dft", "energy_above_hull_meV_per_atom": 28, "band_gap_eV": 6.51, "magnetic_order": "none"}, "notes_on_the_results": {"notes": ["Spin–orbit coupling doesn't change the gap in r²SCAN on this structure, and so is taken not to change HSE06's.", "The remaining notes are on the crystal's structure and ground state.", "The crystal lies 28 meV per atom above another structure of this formula, a measured one (COD 9005017) in space group P3_221."], "on_the_method": {"known_error": "In our tests on 19 crystals other than halides to which it gave over 6 eV, HSE06 missed the measured gap, mostly an edge of absorption, by 0.65 eV on average, and was usually too narrow."}}, "run_times": {"this_property": ["HSE06 single point with band energies (54 atoms, 4 k-points, bands at 6 k-points): 34 s on 32 vCPUs (AMD EPYC).", "r²SCAN+SOC single point with band energies (54 atoms, 12 k-points, with a search for the band edges over many further k-points): 40 s on 16 vCPUs (AMD EPYC).", "Together these used 29 vCPU-minutes.", "Of these, the runs added for a study of the band edges with spin–orbit coupling (methods run: r²SCAN+SOC) used 11 vCPU-minutes.", "A calculation may also rest on runs that weren't added for it."]}}